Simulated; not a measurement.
{"formula": "C14H15BrN2O", "space_group": "P2_1", "property": "electric field gradients and quadrupole couplings", "method": {"name": "r²SCAN+rVV10", "program": "dft", "known_error": "In our tests on 74 crystals, 83 quadrupole couplings of various elements lay typically 10% from the measured ones, and within 25% four times in five, though small ones can be far off."}, "notes": ["The gradients are for atoms at rest. Vzz is the tensor's principal value of largest size. A coupling is the size of eQVzz/h, for the isotope's tabulated quadrupole moment Q (Stone, IAEA, INDC(NDS)-0833, 2021). A site's number counts its element's sites in the structure's order.", "Our tests had no ²H, and no ¹⁴N in a molecule. Where water or a CH₃, NH₃ or NH₄ group turns, a measured coupling is an average, and can be far smaller.", "The remaining notes are on the crystal's structure and ground state.", "In a crystal of molecules, the gap in r²SCAN+rVV10 was typically 35 to 45% narrower than by G₀W₀ in our tests."], "caution": "Some of these results are doubtful; see the notes after them.", "values": {"sites": {"C1": {"Vzz_1e21_V_per_m2": 2.51, "asymmetry": 0.41}, "C2": {"Vzz_1e21_V_per_m2": 2.72, "asymmetry": 0.7}, "C3": {"Vzz_1e21_V_per_m2": 1.41, "asymmetry": 0.99}, "C4": {"Vzz_1e21_V_per_m2": 2.93, "asymmetry": 0.04}, "C5": {"Vzz_1e21_V_per_m2": 3.21, "asymmetry": 0.23}, "C6": {"Vzz_1e21_V_per_m2": 2.97, "asymmetry": 0.08}, "C7": {"Vzz_1e21_V_per_m2": 2.41, "asymmetry": 0.22}, "C8": {"Vzz_1e21_V_per_m2": 2.75, "asymmetry": 0.25}, "C9": {"Vzz_1e21_V_per_m2": -2.08, "asymmetry": 0.78}, "C10": {"Vzz_1e21_V_per_m2": -3.52, "asymmetry": 0.61}, "C11": {"Vzz_1e21_V_per_m2": -3.82, "asymmetry": 0.01}, "C12": {"Vzz_1e21_V_per_m2": 2.52, "asymmetry": 0.34}, "C13": {"Vzz_1e21_V_per_m2": 2.95, "asymmetry": 0.56}, "C14": {"Vzz_1e21_V_per_m2": 3.03, "asymmetry": 0.38}, "H1": {"Vzz_1e21_V_per_m2": 2.77, "asymmetry": 0.08, "isotope": "2H", "quadrupole_coupling_size_MHz": 0.192, "highest_NQR_line_MHz": 0.147}, "H2": {"Vzz_1e21_V_per_m2": 2.59, "asymmetry": 0.07, "isotope": "2H", "quadrupole_coupling_size_MHz": 0.179, "highest_NQR_line_MHz": 0.137}, "H3": {"Vzz_1e21_V_per_m2": 2.82, "asymmetry": 0.07, "isotope": "2H", "quadrupole_coupling_size_MHz": 0.195, "highest_NQR_line_MHz": 0.149}, "H4": {"Vzz_1e21_V_per_m2": 2.72, "asymmetry": 0.03, "isotope": "2H", "quadrupole_coupling_size_MHz": 0.188, "highest_NQR_line_MHz": 0.143}, "H5": {"Vzz_1e21_V_per_m2": 2.74, "asymmetry": 0.22, "isotope": "2H", "quadrupole_coupling_size_MHz": 0.189, "highest_NQR_line_MHz": 0.152}, "H6": {"Vzz_1e21_V_per_m2": 2.71, "asymmetry": 0.06, "isotope": "2H", "quadrupole_coupling_size_MHz": 0.187, "highest_NQR_line_MHz": 0.143}, "H7": {"Vzz_1e21_V_per_m2": 2.66, "asymmetry": 0.08, "isotope": "2H", "quadrupole_coupling_size_MHz": 0.184, "highest_NQR_line_MHz": 0.142}, "H8": {"Vzz_1e21_V_per_m2": 2.9, "asymmetry": 0.07, "isotope": "2H", "quadrupole_coupling_size_MHz": 0.2, "highest_NQR_line_MHz": 0.154}, "H9": {"Vzz_1e21_V_per_m2": 2.72, "asymmetry": 0.03, "isotope": "2H", "quadrupole_coupling_size_MHz": 0.188, "highest_NQR_line_MHz": 0.142}, "H10": {"Vzz_1e21_V_per_m2": 2.78, "asymmetry": 0.07, "isotope": "2H", "quadrupole_coupling_size_MHz": 0.192, "highest_NQR_line_MHz": 0.147}, "H11": {"Vzz_1e21_V_per_m2": 2.59, "asymmetry": 0.04, "isotope": "2H", "quadrupole_coupling_size_MHz": 0.179, "highest_NQR_line_MHz": 0.136}, "H12": {"Vzz_1e21_V_per_m2": 2.57, "asymmetry": 0.04, "isotope": "2H", "quadrupole_coupling_size_MHz": 0.177, "highest_NQR_line_MHz": 0.135}, "H13": {"Vzz_1e21_V_per_m2": 2.92, "asymmetry": 0.04, "isotope": "2H", "quadrupole_coupling_size_MHz": 0.202, "highest_NQR_line_MHz": 0.154}, "H14": {"Vzz_1e21_V_per_m2": 2.8, "asymmetry": 0.06, "isotope": "2H", "quadrupole_coupling_size_MHz": 0.193, "highest_NQR_line_MHz": 0.148}, "H15": {"Vzz_1e21_V_per_m2": 2.86, "asymmetry": 0.05, "isotope": "2H", "quadrupole_coupling_size_MHz": 0.198, "highest_NQR_line_MHz": 0.151}, "O": {"Vzz_1e21_V_per_m2": 16.4, "asymmetry": 0.92, "isotope": "17O", "quadrupole_coupling_size_MHz": 10.1, "highest_NQR_line_MHz": 2.72}, "N1": {"Vzz_1e21_V_per_m2": -10.0, "asymmetry": 0.16, "isotope": "14N", "quadrupole_coupling_size_MHz": 4.97, "highest_NQR_line_MHz": 3.92}, "N2": {"Vzz_1e21_V_per_m2": -8.09, "asymmetry": 0.09, "isotope": "14N", "quadrupole_coupling_size_MHz": 4.0, "highest_NQR_line_MHz": 3.09}, "Br": {"Vzz_1e21_V_per_m2": 73.8, "asymmetry": 0.05, "Vzz_axis": "towards a neighbouring C", "isotope": "79Br", "quadrupole_coupling_size_MHz": 551, "highest_NQR_line_MHz": 276}}}, "structure": {"cell": {"a": 9.146, "b": 5.888, "c": 12.115, "beta": 98.83}, "sites": [["C", "2a", 0.0377, 0, 0.1794], ["C", "2a", 0.0544, 0.2575, 0.6601], ["C", "2a", 0.0744, 0.3435, 0.7835], ["C", "2a", 0.0737, 0.2115, 0.2291], ["C", "2a", 0.0879, 0.8023, 0.4184], ["C", "2a", 0.1096, 0.9338, 0.0908], ["C", "2a", 0.1763, 0.3532, 0.1906], ["C", "2a", 0.2146, 0.0717, 0.0525], ["C", "2a", 0.2243, 0.4454, 0.7586], ["C", "2a", 0.2453, 0.2816, 0.1023], ["C", "2a", 0.2583, 0.6823, 0.7847], ["C", "2a", 0.295, 0.2985, 0.5819], ["C", "2a", 0.4241, 0.4563, 0.5884], ["C", "2a", 0.448, 0.9196, 0.3456], ["H", "2a", 0.0219, 0.2683, 0.299], ["H", "2a", 0.0849, 0.0789, 0.6563], ["H", "2a", 0.0831, 0.7712, 0.0503], ["H", "2a", 0.095, 0.2036, 0.8425], ["H", "2a", 0.1067, 0.6401, 0.5633], ["H", "2a", 0.1282, 0.9735, 0.4056], ["H", "2a", 0.1733, 0.6824, 0.4003], ["H", "2a", 0.2022, 0.5177, 0.2287], ["H", "2a", 0.2448, 0.2662, 0.4954], ["H", "2a", 0.2695, 0.016, 0.984], ["H", "2a", 0.3171, 0.3388, 0.7958], ["H", "2a", 0.3292, 0.135, 0.6215], ["H", "2a", 0.3578, 0.0406, 0.3385], ["H", "2a", 0.4075, 0.6126, 0.5401], ["H", "2a", 0.4304, 0.7668, 0.2949], ["O", "2a", 0.0632, 0.7845, 0.5303], ["N", "2a", 0.1798, 0.4043, 0.6373], ["N", "2a", 0.2794, 0.8737, 0.8005], ["Br", "2a", 0.3824, 0.4786, 0.0475]], "relaxed_in": "r²SCAN+rVV10", "starting_structure": "a measured one from the Crystallography Open Database"}, "ground_state": {"method": "r²SCAN+rVV10", "program": "dft", "energy_above_hull_meV_per_atom": 293, "magnetic_order": "none"}, "notes_on_the_results": {"notes": ["Among the atoms of Br, Vzz lies along 2 different directions.", "By Löwdin's projections, Br's p orbital along the axis of Vzz holds 1.20 electrons, and the two across it 1.94 each on average. These counts move charge from anions to cations, so they compare only between sites with like neighbours, and to about 0.03 electron. In our tests such counts followed large changes of a gradient, but not always those of about 10%.", "Where the asymmetry is near 1, Vzz's sign and axis say little.", "The remaining notes are on the crystal's structure and ground state.", "Its volume ends 5% smaller than in the measured structure from which it began. The calculation leaves out thermal and zero-point expansion."]}, "run_times": {"this_property": ["r²SCAN+rVV10 single point with electric field gradients (66 atoms, 60 k-points): 42 s on 16 vCPUs (Intel Xeon).", "r²SCAN+rVV10 single point (66 atoms, 60 k-points): 54 s on 16 vCPUs (Intel Xeon).", "Together these used 26 vCPU-minutes."]}}